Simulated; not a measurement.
{"formula": "In3GaP4", "space_group": "P-43m", "property": "lattice thermal conductivity", "of": {"temperature_K": 300}, "method": {"name": "the phonons' Boltzmann equation with three-phonon, four-phonon and isotope scattering, and wave-like tunnelling between branches, on forces from r²SCAN", "program": "The DFT code, phono3py 4.13 and FourPhonon 1.3, with our own scripts for the force constants", "known_error": "In our test of r²SCAN near 300 K on 44 crystals that are bonded in three dimensions, it lay typically 13% above single crystals' measured values and 50% above polycrystals', and one in ten was off by a factor of 2."}, "notes": ["In and Ga are ordered here on sites with like surroundings, over which a real sample may mix them at random. The conductivity is the ordered model's. Scattering by disorder is left out, so the disordered alloy's may be several times lower, above all where it mixes unlike masses.", "The conductivity is a mean over directions, for the perfect lattice as it is at 0 K, whether or not that survives to this temperature.", "The force constants were fitted to the forces in 78 randomly displaced supercells, with Born charges found by perturbation theory with r²SCAN.", "The strongest bonds set the cubic forces' share, which says little of a loosely held atom.", "The carriers' medians are weighted by the heat that each mode carries, and that of the free path needn't be the product of the other two. These medians follow whichever modes still carry the heat, so more scattering can raise them.", "Branches are counted from the lowest at each wavevector.", "The phonons' mesh has 1,331 wavevectors, and a listed mode's share of the heat is that of all its equivalent wavevectors together. The modes nearest Γ also stand for the longer waves that the mesh misses, so their shares, and those of the lowest frequencies, depend on the mesh. The four-phonon rates are sampled at random, so the lifetime and share of a mode that is scattered mostly that way can be far off.", "The grains' walls are taken to scatter every phonon.", "Wavevectors q are in the reciprocal axes of the conventional cell.", "The remaining notes are on the crystal's structure and ground state.", "The gap in r²SCAN is typically 20 to 30% too narrow, by our tests."], "structure": {"cell": {"a": 5.792}, "sites": [["In", "3c", 0, 0.5, 0.5], ["Ga", "1a", 0, 0, 0], ["P", "4e", 0.2388, 0.2388, 0.2388]], "relaxed_in": "r²SCAN", "starting_structure": "a calculated one from the Alexandria database"}, "values": {"conductivity_W_per_m_K": 50, "isotopically_pure_conductivity_W_per_m_K": 50, "conductivity_in_100_nm_grains_W_per_m_K": 12, "lattice_thermal_diffusivity_mm2_per_s": 32, "isochoric_heat_capacity_MJ_per_m3_K": 1.53, "heat_carriers": {"median_free_path_nm": 540, "median_speed_km_per_s": 2.4, "median_lifetime_ps": 200, "percent_of_heat_capacity_that_carries_half_the_heat": 1.5}, "frequency_below_which_heat_is_carried_cm-1": {"50%": 52, "90%": 94}, "percent_of_heat_by_frequency_cm-1": {"0 to 20": 8, "20 to 40": 17, "40 to 60": 42, "60 to 80": 17, "80 to 100": 8, "100 to 120": 4, "over 120": 4}, "percent_of_heat_by_branch": {"1": 26, "2": 29, "3": 25, "4": 2, "5": 2, "6": 3, "7 to 24": 14}, "modes_that_carry_the_most_heat": [{"branch": 3, "at": "q = (2/11, 1/11, 0)", "equivalent_wavevectors": 24, "frequency_cm-1": 58, "speed_km_per_s": 4.5, "lifetime_ps": 240, "percent_of_heat": 4.6}, {"branch": 3, "at": "q = (1/11, 1/11, 0)", "equivalent_wavevectors": 12, "frequency_cm-1": 39, "speed_km_per_s": 5.0, "lifetime_ps": 280, "percent_of_heat": 4.3}, {"branch": 3, "at": "q = (1/11, 1/11, 1/11)", "equivalent_wavevectors": 8, "frequency_cm-1": 50, "speed_km_per_s": 5.2, "lifetime_ps": 400, "percent_of_heat": 3.8}, {"branch": 3, "at": "q = (1/11, 0, 0)", "equivalent_wavevectors": 6, "frequency_cm-1": 25, "speed_km_per_s": 4.8, "lifetime_ps": 420, "percent_of_heat": 3.5}, {"branch": 2, "at": "q = (3/11, 2/11, 1/11)", "equivalent_wavevectors": 48, "frequency_cm-1": 52, "speed_km_per_s": 2.5, "lifetime_ps": 300, "percent_of_heat": 3.4}, {"branch": 3, "at": "q = (2/11, 1/11, 1/11)", "equivalent_wavevectors": 24, "frequency_cm-1": 66, "speed_km_per_s": 4.6, "lifetime_ps": 150, "percent_of_heat": 2.9}, {"branch": 2, "at": "q = (1/11, 0, 0)", "equivalent_wavevectors": 6, "frequency_cm-1": 17, "speed_km_per_s": 3.1, "lifetime_ps": 780, "percent_of_heat": 2.8}, {"branch": 1, "at": "q = (1/11, 0, 0)", "equivalent_wavevectors": 6, "frequency_cm-1": 17, "speed_km_per_s": 3.1, "lifetime_ps": 780, "percent_of_heat": 2.8}], "heat_capacity_weighted_anharmonic_linewidth_percent_of_frequency": 0.27, "cubic_forces_at_classical_thermal_displacements_percent_of_harmonic": 17, "four_phonon_percent_of_heat_carrying_phonons_scattering": 26, "tunnelling_percent_of_conductivity": 0}, "ground_state": {"method": "r²SCAN", "program": "dft", "energy_above_hull_meV_per_atom": 19, "magnetic_order": "none"}, "notes_on_the_results": {"notes": ["The conductivity would be 41% higher without four-phonon scattering, and 1% lower in the relaxation-time approximation.", "Our own correction for the longest sound waves, which phono3py's mesh samples poorly, gives 9% of the conductivity.", "A separate calculation of its harmonic spectrum, by frozen waves, found no imaginary mode at its own wavevectors."]}, "run_times": {"this_property": ["Drawing of randomly displaced supercells: 1 s on 4 vCPUs (AMD EPYC).", "r²SCAN single point, 36 runs: from 7 s (40 atoms, 2×2×2 k-mesh) to 14 s (40 atoms, 16 k-points) on 16 vCPUs (AMD EPYC), summing to 5.4 min.", "r²SCAN single point, 46 runs: from 11 s (24 atoms, 12 k-points) to 20 s (32 atoms, 9 k-points) on 4 vCPUs (AMD EPYC), summing to 12 min.", "r²SCAN DFPT permittivity and Born charges with their ground state (8 atoms, 108 k-points, 500-point k-mesh for the density and further k-points of its own for the field's response): 40 s on 4 vCPUs (AMD EPYC).", "phono3py and FourPhonon, phonon Boltzmann transport with three-phonon scattering and randomly sampled four-phonon processes, after a fit of force constants to given forces (8 atoms, 1,331 three-phonon q-points): 52 s on 16 vCPUs (Intel Xeon).", "Together these used 2.5 vCPU-hours."]}}